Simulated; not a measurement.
{"formula": "RbAgGa2Br8", "space_group": "P-3", "property": "spin–orbit splittings at the band edges", "method": {"name": "r²SCAN with spin–orbit coupling", "program": "dft", "known_error": "In our tests on 11 semiconductors with no atom heavier than tellurium, r²SCAN's split-off energies were typically 5% under the measured ones (in Carrier and Wei, arXiv:cond-mat/0403409), while its gaps are usually too narrow, and its spin splittings have had only one test against measurement (Sakano et al., arXiv:1205.3005)."}, "notes": ["The bands, and so the gap, were made self-consistent with spin–orbit coupling, with no atom moved.", "The crystal has an inversion, which with time reversal keeps every level twofold, so no band's spins are split.", "The remaining notes are on the crystal's structure and ground state.", "r²SCAN+rVV10 puts Cu's and Ag's filled d levels too high, so such a compound's gap is typically 1 to 2 eV too narrow, and can close."], "values": {"r²SCAN_gap_without_the_coupling_eV": 2.93, "r²SCAN_gap_with_the_coupling_eV": 2.91, "valence_top_at": "M", "conduction_bottom_at": "Γ", "valence_spin_splitting_meV": 0, "valence_spin_splitting_coefficient_α_eV_Å": 0, "conduction_spin_splitting_meV": 0, "conduction_spin_splitting_coefficient_α_eV_Å": 0}, "structure": {"cell": {"a": 6.679, "c": 9.625}, "sites": [["Rb", "1a", 0, 0, 0], ["Ag", "1b", 0, 0, 0.5], ["Ga", "2d", "1/3", "2/3", 0.2479], ["Br", "2d", "1/3", "2/3", 0.0054], ["Br", "6g", -0.0048, 0.3364, 0.3219]], "relaxed_in": "r²SCAN+rVV10", "starting_structure": "a calculated one from the Alexandria database"}, "ground_state": {"method": "r²SCAN+rVV10", "program": "dft", "energy_above_hull_meV_per_atom": 0, "magnetic_order": "none"}, "notes_on_the_results": {"notes": ["Without the coupling, neither edge is a threefold level that lies clear of the other bands, so no split-off energy is given."]}, "run_times": {"this_property": ["r²SCAN single point, 2 runs (12 atoms): 7 s (24 k-points) and 11 s (150 k-points) on 4 vCPUs (AMD EPYC).", "r²SCAN single point with band energies, 2 runs (12 atoms, 24 k-points): 5 s (bands at 10 k-points) and 10 s (bands at 31 k-points) on 4 vCPUs (AMD EPYC).", "r²SCAN+SOC single point with band energies (12 atoms, 24 k-points, with a search for the band edges over many further k-points): 16 s on 16 vCPUs (Intel Xeon).", "Together these used 6.5 vCPU-minutes."]}}